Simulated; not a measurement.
{"formula": "SrCu2O3", "space_group": "Cmmm", "property": "refractive index and optical absorption", "method": {"name": "r²SCAN by independent particles, moved to HSE06's gap, without excitons, local fields, phonons or spin–orbit coupling", "program": "dft", "known_error": "We have no test on magnets, and in our tests on 54 other crystals with direct gaps over 1.2 eV, it missed the refractive index measured below the gap by 3% on average."}, "notes": ["The onsets share the error of HSE06's gap. In our tests on nine magnetic oxides of copper, HSE06's gap was always wider than the measured one, by 1.4 eV on average.", "The remaining notes are on the crystal's structure and ground state.", "The measured crystal that matches it was made under high pressure, and may be only metastable at normal pressure.", "r²SCAN can choose the wrong magnetic order, or give one to a crystal that really has none."], "caution": "Some of these results are doubtful; see the notes after them.", "structure": {"cell": {"a": 3.919, "b": 11.526, "c": 3.505}, "sites": [["Sr", "2a", 0, 0, 0], ["Cu", "4j", 0, 0.3347, 0.5], ["O", "2c", 0.5, 0, 0.5], ["O", "4j", 0, 0.1703, 0.5]], "relaxed_in": "r²SCAN", "starting_structure": "a calculated one from the Materials Project"}, "values": {"refractive_index_at_long_wavelengths": 2.29, "electronic_permittivity": 5.37, "refractive_index_at_589_nm": 2.45, "refractive_index_at_589_nm_by_polarisation": {"along a": 3.11, "along b": 2.39, "along c": 1.85}, "birefringence_at_long_wavelengths": 0.954, "birefringence_at_589_nm": 1.26, "abbe_number": 9.2, "onset_of_direct_absorption_at_1_per_μm_eV": 3.53, "onset_above_band_gap_eV": 0.32, "onset_of_direct_absorption_at_10_per_μm_eV": 3.63, "direct_absorption_at_589_nm_per_μm": 0, "efficiency_of_an_ideal_solar_cell_0.5_μm_thick_by_direct_absorption_percent": 1.0}, "ground_state": {"method": "r²SCAN", "program": "dft", "energy_above_hull_meV_per_atom": 8, "magnetic_order": "antiferromagnetic"}, "notes_on_the_results": {"notes": ["Every transition is moved up by 2.31 eV, which makes the least direct gap 3.53 eV, as in HSE06. The band gap in HSE06 is 3.21 eV, and without phonons nothing is absorbed between the two.", "The transition across r²SCAN's least direct gap is forbidden or nearly so: its Kane energy 2|p|²/m is under 0.01 eV. The first transition at that point whose mean Kane energy is 1 eV or more lies 0.35 eV higher. But absorption is strong just above that gap, so the transition across the least direct gap doesn't describe the edge.", "Some polarisation reaches 1 per μm at 3.53 eV, and at 3.67 eV all of them do, a spread of 0.14 eV. By axis, it is first reached at 3.53 eV along a, 3.53 eV along b and 3.67 eV along c.", "Up to 11 eV, the mean ε₂, smoothed, has peaks of 20 at 3.8 eV, 3.2 at 5.1 eV and 3.7 at 8.6 eV.", "The mean indices, the absorption, its onsets and the efficiency are from n and k averaged over the three principal polarisations, whose permittivities are the eigenvalues of the complex tensor. The electronic permittivity is the mean of those eigenvalues in the static limit, and so needn't be the mean index squared.", "The shift exceeds the gap that it corrects, so the strength of the absorption near the edge is uncertain. Where that absorption is strong, the index is uncertain too, even at long wavelengths. In a magnet one shift for all transitions is crude, and those within an ion's own shell, which colour many such crystals, are missing.", "The remaining notes are on the crystal's structure and ground state.", "The crystal's relaxation began in space group Pmmn with 12 atoms in the primitive cell, and ended within 0.03 Å of the higher symmetry of space group Cmmm.", "Without a U, the gap in r²SCAN of a compound with moments on an open d shell can be several times too narrow."]}, "run_times": {"this_property": ["HSE06 single point with band energies (24 atoms, 24 k-points, bands at 7 k-points, spin-polarised): 7.0 min on 16 vCPUs (AMD EPYC).", "r²SCAN single point with independent-particle optics, 2 runs (24 atoms, 112 k-points, spin-polarised): 48 s (1 k-point for the optics, 51 empty bands) and 43 min (90 empty bands) on 16 vCPUs.", "Together these used 13 vCPU-hours."]}}